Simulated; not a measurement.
{"formula": "NpHf2Se6", "space_group": "C2/m", "property": "altermagnetism and spin splitting", "method": {"name": "r²SCAN+rVV10", "program": "dft", "known_error": "Its classing of a given order agreed with a second analysis for all 137 antiferromagnets in our tests, so it is as sure as the calculated order and structure."}, "notes": ["These values belong to the calculated collinear order, which may well not be the real one, and another order would have others.", "The values leave out spin–orbit coupling.", "The remaining notes are on the crystal's structure and ground state.", "A partly filled 5f shell has several states in r²SCAN, and a calculation can end in one that is up to 0.1 eV per atom above the lowest, with another gap and another ranking of the magnetic orders.", "The moments on neptunium are the spins alone, without the orbital moment, which opposes the spin and is usually as large or larger. The real moments on neptunium, and their order, may be quite different, or they may vanish.", "r²SCAN puts the filled 5f levels of neptunium too high and the empty ones too low, so the real gap may be much wider than r²SCAN's.", "r²SCAN+rVV10 can choose the wrong magnetic order, or give one to a crystal that really has none."], "values": {"is_altermagnet": false, "largest_spin_moment_within_a_sphere_μB": 3.04}, "structure": {"cell": {"a": 16.806, "b": 3.871, "c": 7.763, "beta": 102.48}, "sites": [["Np", "2a", 0, 0, 0], ["Hf", "4i", 0.3295, 0, 0.6585], ["Se", "4i", 0.1717, 0, 0.1021], ["Se", "4i", 0.1677, 0, 0.5815], ["Se", "4i", 0.4919, 0, 0.7348]], "relaxed_in": "r²SCAN+rVV10", "starting_structure": "a calculated one from the Alexandria database"}, "ground_state": {"method": "r²SCAN+rVV10", "program": "dft", "energy_above_hull_meV_per_atom": 63, "magnetic_order": "antiferromagnetic"}, "notes_on_the_results": {"notes": ["In the calculated order, spins are opposed in all of the Np–Np pairs at 3.87 Å. The real crystal's pattern can be another.", "It isn't an altermagnet, since a translation takes one spin's atoms to the other's, which makes the two spins' bands the same at every k-point. None of the orders that were searched is one."]}}